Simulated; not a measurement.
{"formula": "Ba2Zn3F10", "space_group": "C2/m", "property": "spin–orbit splittings at the band edges", "method": {"name": "r²SCAN with spin–orbit coupling", "program": "dft", "known_error": "In our tests on 11 semiconductors with no atom heavier than tellurium, r²SCAN's split-off energies were typically 5% under the measured ones (in Carrier and Wei, arXiv:cond-mat/0403409), while its gaps are usually too narrow, and its spin splittings have had only one test against measurement (Sakano et al., arXiv:1205.3005)."}, "notes": ["The bands, and so the gap, were made self-consistent with spin–orbit coupling, with no atom moved.", "The crystal has an inversion, which with time reversal keeps every level twofold, so no band's spins are split.", "Coordinates of k are in the reciprocal axes of the conventional cell.", "The remaining notes are on the crystal's structure and ground state.", "The gap of a halide in r²SCAN is typically 25 to 35% too narrow, by our tests."], "structure": {"cell": {"a": 18.675, "b": 5.997, "c": 7.841, "beta": 111.48}, "sites": [["Ba", "4i", 0.1151, 0, 0.7206], ["Ba", "4i", 0.2197, 0, 0.314], ["Zn", "4g", 0, 0.2426, 0], ["Zn", "4i", 0.3238, 0, 0.9789], ["Zn", "4i", 0.4258, 0, 0.5468], ["F", "4e", 0.25, 0.25, 0], ["F", "4h", 0, 0.2754, 0.5], ["F", "4i", 0.0153, 0, 0.1868], ["F", "4i", 0.2628, 0, 0.7145], ["F", "4i", 0.3653, 0, 0.253], ["F", "4i", 0.4802, 0, 0.8188], ["F", "8j", 0.1123, 0.2365, 0.0314], ["F", "8j", 0.1495, 0.2597, 0.4751]], "relaxed_in": "r²SCAN", "starting_structure": "a calculated one from the Materials Project"}, "values": {"r²SCAN_gap_without_the_coupling_eV": 5.3, "r²SCAN_gap_with_the_coupling_eV": 5.29, "valence_top_at": "near k = (0.92, 0.25, −0.33)", "conduction_bottom_at": "Γ", "valence_spin_splitting_meV": 0, "valence_spin_splitting_coefficient_α_eV_Å": 0, "conduction_spin_splitting_meV": 0, "conduction_spin_splitting_coefficient_α_eV_Å": 0}, "ground_state": {"method": "r²SCAN", "program": "dft", "energy_above_hull_meV_per_atom": 0, "magnetic_order": "none"}, "notes_on_the_results": {"notes": ["Without the coupling, neither edge is a threefold level that lies clear of the other bands, so no split-off energy is given."]}, "run_times": {"this_property": ["r²SCAN+SOC single point with band energies (30 atoms, 24 k-points, with a search for the band edges over many further k-points): 37 s on 16 vCPUs (AMD EPYC)."]}}